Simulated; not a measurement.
{"formula": "Lu2Co7", "space_group": "R-3m", "property": "magnetic ground state among collinear orders", "method": {"name": "r²SCAN", "program": "dft", "known_error": "On metals of V to Ni other than oxides and halides in our tests, it told rightly whether a magnet has a net moment or is an antiferromagnet in 82 of 96, made strong magnets' net moments 14% too large on average, and gave moments to 13 of 22 that have no magnetic order. Its competing phases and elements may have used any of our builds. Put on one zero, their energies agreed within 0.13 meV per atom in nine of ten, but about one magnetic run in fifty ended in another state."}, "notes": ["The moments are spins alone, and a site's is that within a sphere whose radius is about 0.4 of its atom's shortest bond.", "A label such as Lu1 counts that element's sites, in the structure's order.", "Moments that are too large can reverse the polarisation's sign, as they do in iron.", "r²SCAN puts the magnetic metals Cr, Fe and Co too low in energy beside many of their compounds, so one that has been made can seem unstable, most of all where that element is among its competing phases.", "In our tests r²SCAN made most magnetic metals' net moments too large, a few by over half. A weak moment can be several times too large, and even a large one may not be real."], "caution": "Some of these results are doubtful; see the notes after them.", "structure": {"cell": {"a": 4.921, "c": 35.57}, "sites": [["Lu", "6c", 0, 0, 0.3504], ["Lu", "6c", 0, 0, 0.4473], ["Co", "3a", 0, 0, 0], ["Co", "6c", 0, 0, 0.1126], ["Co", "6c", 0, 0, 0.2224], ["Co", "9d", 0.5, 0, 0.5], ["Co", "18h", 0.1683, 0.8317, 0.7238]], "relaxed_in": "r²SCAN", "starting_structure": "a calculated one from the Materials Project"}, "values": {"magnetic_order": "ferromagnetic", "kind_of_order_is_decided_in_this_method": true, "net_moment_μB_per_formula_unit": 10.52, "magnetisation_T": 0.99, "site_moments_μB": {"Lu1": -0.24, "Lu2": -0.21, "Co1": 1.66, "Co2": 1.87, "Co3": 1.86, "Co4": 1.86, "Co5": 1.72}, "list_of_orders": [{"order": "parallel spins", "energy_meV_per_magnetic_atom": 0}, {"order": "spins opposed in none of the Co3–Co5 pairs at 2.39 Å, all of the Co2–Co4 pairs at 2.39 Å, none of the Co2–Co5 pairs at 2.42 Å and none of the Co1–Co5 pairs at 2.47 Å", "energy_meV_per_magnetic_atom": 101}, {"order": "spins opposed in all of the Co3–Co5 pairs at 2.39 Å, none of the Co2–Co4 pairs at 2.39 Å, all of the Co2–Co5 pairs at 2.42 Å and none of the Co1–Co5 pairs at 2.47 Å", "energy_meV_per_magnetic_atom": 112}]}, "ground_state": {"method": "r²SCAN", "program": "dft", "energy_above_hull_meV_per_atom": 22}, "notes_on_the_results": {"notes": ["By their coarse meshes of k-points, the list's energies can be several meV off.", "The polarisation is averaged over about 0.1 eV, and is negative since it favours the minority spin.", "This is the lowest state found from 17 collinear starts. The list's distances and energies, per Co, are from rougher runs with fewer k-points, on the structure relaxed from parallel spins. With the two compared states relaxed and with the full k-points, the best other state lies 72 meV per Co higher. The list leaves out further states, from +123 up.", "The best other state, which lay at +101 meV per Co in the rougher runs, has relaxed into a structure that differs from the ground state's by a strain of up to 2.1% and shifts of up to 0.13 Å. A start with parallel spins that is relaxed from there reaches no clearly lower form."]}}